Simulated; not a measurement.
{"formula": "C10H12S3", "space_group": "C2/m", "property": "effective masses", "method": {"name": "r²SCAN+rVV10 without spin–orbit coupling or phonons, as the bare bands' conductivity masses, averaged over each edge's carriers at 300 K", "program": "The DFT code and BoltzTraP2 26.3.1"}, "notes": ["A carrier's mass is the harmonic mean over directions.", "The distance to the next band is the least at one k-point, among the states within 0.1 eV of the edge.", "A density-of-states mass gives the effective density of states at 300 K, and can lie under the conductivity mass where a band isn't parabolic.", "Coordinates of k are in the reciprocal axes of the conventional cell.", "The remaining notes are on the crystal's structure and ground state.", "In a crystal of molecules, the gap in r²SCAN+rVV10 was typically 35 to 45% narrower than by G₀W₀ in our tests."], "values": {"electron_mass_mₑ": 7.8, "electron_masses_by_direction_mₑ": {"along b": 3.6, "at 19° from a": 14, "at 19° from the normal to the ab plane": 26}, "electron_density_of_states_mass_mₑ": 7.1, "effective_density_of_conduction_states_at_300_K_per_cm3": 4.7e+20, "conduction_bottom_at": "zone-boundary point k = (1, 0, −0.5)", "distance_to_the_next_conduction_band_eV": 0.02, "hole_mass_mₑ": 6.9, "hole_masses_by_direction_mₑ": {"along b": 5.2, "at 7° from the normal to the bc plane": 5.5, "at 7° from c": 18}, "hole_density_of_states_mass_mₑ": 5.6, "effective_density_of_valence_states_at_300_K_per_cm3": 3.3e+20, "valence_top_at": "zone-boundary point k = (1, 0, 0)", "distance_to_the_next_valence_band_eV": 0.01}, "structure": {"cell": {"a": 14.017, "b": 11.135, "c": 7.898, "beta": 125.35}, "sites": [["C", "4i", 0.1384, 0, 0.2652], ["C", "4i", 0.3329, 0, 0.2435], ["C", "8j", 0.1299, 0.2171, 0.2508], ["C", "8j", 0.156, 0.3371, 0.2017], ["C", "8j", 0.1741, 0.1112, 0.2314], ["C", "8j", 0.2434, 0.3881, 0.8325], ["H", "4i", 0.3895, 0, 0.19], ["H", "4i", 0.3903, 0, 0.4136], ["H", "8j", 0.1076, 0.4072, 0.2174], ["H", "8j", 0.1318, 0.3378, 0.0428], ["H", "8j", 0.1889, 0.3075, 0.7715], ["H", "8j", 0.2057, 0.1172, -0.0025], ["H", "8j", 0.2494, 0.3579, 0.3059], ["S", "4i", 0.0428, 0, 0.3405], ["S", "8j", 0.0402, 0.21, 0.3294]], "relaxed_in": "r²SCAN+rVV10", "starting_structure": "a measured one from the Crystallography Open Database"}, "ground_state": {"method": "r²SCAN+rVV10", "program": "dft", "energy_above_hull_meV_per_atom": 96, "magnetic_order": "none"}, "notes_on_the_results": {"notes": ["The remaining notes are on the crystal's structure and ground state.", "Its volume ends 6% smaller than in the measured structure from which it began. The calculation leaves out thermal and zero-point expansion."], "on_the_method": {"known_error": "We have no test on crystals of molecules or on bands as narrow as its electrons' and holes', whose masses depend strongly on the functional, and whose real carriers often hop as small polarons."}}, "run_times": {"this_property": ["r²SCAN+rVV10 single point with band energies, 4 runs (50 atoms, 24 k-points): from 12 s (bands at 35 k-points) to 44 s (bands at 320 k-points) on 16 vCPUs (AMD EPYC), summing to 1.9 min.", "BoltzTraP2, band interpolation and Boltzmann transport (50 atoms, 5 bands, 236 irreducible k-points): 3 s on 4 vCPUs (AMD EPYC).", "Together these used 31 vCPU-minutes."]}}